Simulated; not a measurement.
{"formula": "TiSe", "space_group": "P6_3/mmc", "property": "phonon-limited electrical resistivity", "method": {"name": "An attempt at harmonic phonons and their coupling to each spin's electrons by linear response in PBEsol, without spin–orbit coupling", "program": "dft", "known_error": "It leaves out magnons and disorder of the spins, and in our tests it gave 0.24 to 0.79 times the measured resistivities of seven magnets that are ordered at 300 K, and Fe's current a polarisation of 21%, against 77% measured in a film (arXiv:2412.20531)."}, "notes": ["It's in PBEsol since the DFT code's linear response in r²SCAN doesn't take magnets.", "The remaining notes are on the crystal's structure and ground state.", "A real form can lie above another if it is made at high pressure or temperature. DFT can also misrank two forms, as r²SCAN puts rutile above anatase, and hcp Co above bcc.", "A non-collinear magnetic order, of which none was calculated, may be lower.", "Without a U, r²SCAN can turn an insulating sulfide or selenide with moments into a metal, as r²SCAN did GaV₄S₈ in our tests, though most such metals had no gap in HSE06 either."], "caution": "The crystal's structure or ground state is in some doubt; see the notes after the results.", "values": {"resistivity_300K_microohm_cm": null}, "structure": {"cell": {"a": 3.549, "c": 6.62}, "sites": [["Ti", "2a", 0, 0, 0], ["Se", "2c", "1/3", "2/3", 0.25]], "relaxed_in": "r²SCAN", "starting_structure": "a measured one from the Crystallography Open Database"}, "ground_state": {"method": "r²SCAN", "program": "dft", "energy_above_hull_meV_per_atom": 34, "magnetic_order": "antiferromagnetic"}, "notes_on_the_results": {"notes": ["No value is given. PBEsol loses its moments, so the response would be of another state than the ground state's. Either state may be the real one.", "The remaining notes are on the crystal's structure and ground state.", "Its volume ends 6% larger and its cell's c ends 6% longer than in the measured structure from which it began, which is beyond the usual error.", "The crystal lies 34 meV per atom above another structure of this formula, one built by analogy with a form of TiS, in space group P-6m2.", "Only some starts reach its moments, and DFT often gives such a metal moments that the real one lacks, so this one's may not be real.", "In its magnetic order, a distortion strains the crystal by up to 0.4%, which is averaged out in the structure that is given."]}, "run_times": {"this_property": ["PBEsol single point, 3 runs (8 atoms): from 7 s (60 k-points, spin-polarised) to 28 s (660 k-points) on 4 vCPUs (AMD EPYC), summing to 58 s.", "PBEsol relaxation (8 atoms, 270 k-points, 6 steps): 18 s on 4 vCPUs (AMD EPYC).", "Together these used 5.1 vCPU-minutes."]}}